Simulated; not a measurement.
{"formula": "Cs5V2Cl12", "space_group": "P-1", "property": "Bader charges", "method": {"name": "r²SCAN+U+rVV10 (U = 1 eV on V), with Bader's analysis of the density", "program": "our DFT code", "known_error": "In our tests on over 100 crystals, our DFT code's and VASP's mean charges of an element differed by 0.01 e in the median, and by about 0.3 e at most, in perchlorates, where our DFT code's match a calculation with all the electrons."}, "notes": ["Sites are numbered by element in the order of the structure's list, and are given only where an element's atoms differ by 0.05 e or more.", "A Bader charge is not an oxidation state: in a salt it's usually smaller, and in an alloy it also counts how the atoms share the space.", "Our own script averages the atoms' charges, and gives any maximum of the density on a bond between two like atoms of a non-metal or metalloid to those atoms.", "Electrons between the atoms, as in an electride, count as an atom's unless the density has a maximum there.", "The remaining notes are on the crystal's structure and ground state.", "r²SCAN+U+rVV10 can choose the wrong magnetic order, or give one to a crystal that really has none."], "caution": "The crystal's structure or ground state is in some doubt; see the notes after the results.", "values": {"mean_charges_e": {"Cs": 0.88, "V": 1.86, "Cl": -0.67}, "charges_of_unlike_sites_e": {"Cl1": -0.63, "Cl2": -0.71, "Cl3": -0.65, "Cl4": -0.57, "Cl5": -0.63, "Cl6": -0.85}, "mean_basin_volumes_Å3": {"Cs": 38.2, "V": 8.9, "Cl": 32.2}}, "structure": {"cell": {"a": 7.087, "b": 8.777, "c": 12.151, "alpha": 83.83, "beta": 81.89, "gamma": 69.4}, "sites": [["Cs", "1a", 0, 0, 0], ["Cs", "2i", 0.1696, 0.1896, 0.4523], ["Cs", "2i", 0.4723, 0.4485, 0.6947], ["V", "2i", 0.1267, 0.447, 0.1289], ["Cl", "2i", 0.0523, 0.7265, 0.8107], ["Cl", "2i", 0.0251, 0.5691, 0.3043], ["Cl", "2i", 0.1825, 0.3499, 0.9411], ["Cl", "2i", 0.2947, 0.6218, 0.067], ["Cl", "2i", 0.4184, 0.2488, 0.18], ["Cl", "2i", 0.3468, 0.789, 0.5183]], "relaxed_in": "r²SCAN+U+rVV10 (U = 1 eV on V)", "starting_structure": "a calculated one from the Alexandria database"}, "ground_state": {"method": "r²SCAN+U+rVV10", "program": "our DFT code", "energy_above_hull_meV_per_atom": 108, "magnetic_order": "ferromagnetic", "kind_of_order_is_decided_in_this_method": false}, "notes_on_the_results": {"notes": ["The basins leave out 15% of the cell, where the density is under 0.001 electrons per bohr³.", "The remaining notes are on the crystal's structure and ground state.", "The crystal's relaxation moved far from the starting structure.", "The magnetic order is undecided, since the lowest states are too close to rank with confidence.", "The crystal comes out as a metal with its U, which suits insulators: a U favours moments, and an order of charges or orbitals that would open a gap can be missed."]}, "run_times": {"this_property": ["Our DFT code, r²SCAN+U+rVV10 single point with Bader charges (19 atoms, 160 k-points, spin-polarised): 2.9 min on 16 vCPUs (AMD EPYC)."]}}